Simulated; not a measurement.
{"formula": "Th4CSe3", "space_group": "Cmmm", "property": "band gap", "method": {"name": "HSE06, without phonons or spin–orbit coupling", "program": "dft", "known_error": "In our tests HSE06 closed several narrow gaps, of up to 0.3 eV, and an optical one of 0.75 eV. A zero can also be false where the real crystal has a lower symmetry."}, "notes": ["The calculation keeps the crystal's symmetry, so it could miss a gap that needs orbitals or charges to order, or atoms to pair."], "values": {"band_gap_eV": 0.0, "band_gap_with_spin_orbit_eV": null}, "structure": {"cell": {"a": 8.495, "b": 11.686, "c": 3.996}, "sites": [["Th", "4g", 0.2892, 0, 0], ["Th", "4j", 0, 0.2729, 0.5], ["C", "2c", 0.5, 0, 0.5], ["Se", "2d", 0, 0, 0.5], ["Se", "4e", 0.25, 0.25, 0]], "relaxed_in": "r²SCAN", "starting_structure": "a calculated one from the Alexandria database"}, "ground_state": {"method": "r²SCAN", "program": "dft", "energy_above_hull_meV_per_atom": 47, "band_gap_eV": 0.0, "band_gap_with_spin_orbit_eV": 0.0, "magnetic_order": "none"}, "notes_on_the_results": {"notes": ["HSE06 with spin–orbit coupling wasn't run, since so plain a metal would have no gap with it either."]}, "run_times": {"this_property": ["HSE06 single point with band energies (8 atoms, 105 k-points, bands at 13 k-points): 9.2 min on 16 vCPUs (Intel Xeon)."]}}